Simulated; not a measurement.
{"material": "amorphous SiO₂/largely crystalline HfO₂ with an oxide layer of 50% Nb and 50% Ti", "family": "dipole layers between amorphous silica and largely crystalline hafnia", "design": {"dopant": "Nb", "codopant": "Ti", "share": 50}, "added_cations_1e14_per_cm2": {"Nb": 3.63, "Ti": 3.63}, "method": "Learned potentials made this structure. NEP89 quenched the two films, and PET-MAD relaxed them, and then, with every mass set to 25 u, melted the middle of the stack at 5000 K, held it at 3200 K for 4.5 ps, cooled it to 1400 K in 9 ps and then to 100 K, and relaxed it. r²SCAN at 500 eV (PAW, Γ point, dipole correction) then relaxed it for up to 12 steps, towards 0.12 eV/Å. Atoms tagged 0 stayed where the potentials put them, and those tagged 2 moved as one body. The undoped stacks' and crystalline oxides' values were calculated beforehand in the DFT code, with the same PAW files. A threshold shift is the vacuum step of a blank, which is the same stack with a layer of HfO₂, less this stack's.", "check_against_measurements": "This method missed its check: for six elements, differences between mean shifts were 0.32 V off, where 0.25 was allowed and predicting no change gives 0.44. That supports a large change's direction, and not its size. The other quantities are unchecked. No measured shift was compared for Nb. Measured with Ti alone, in other stacks: about +0.25 V for 1 nm of its oxide (Maeng et al., Applied Physics Letters 96, 082905, 2010).", "limits": "There is no silicon channel, gate metal or fixed charge, and the layer was put at the interface by hand. The potentials have no explicit long-range electrostatics. PET-MAD's energies favour large dipoles more than r²SCAN's do, so it probably exaggerates differences between layers. The slab's free faces can set its gap. The melt's height is fixed by an assumed volume for each oxide, which the added thickness mostly repeats.", "note": "This is one small glass. Its step scatters from glass to glass by 0.6 to 1.2 V, depending on the layer, so only the mean of many is a prediction. A state's shares are as the DFT code divides it among the atoms, and another division would give other shares.", "zero_of_the_shifts": "The blank only adds HfO₂ to HfO₂, which should shift nothing, yet its vacuum step lies 0.26 ± 0.05 V from that of the stack with no layer, for an unknown cause. So the zero of these shifts is unsure by about that much, and those from the blank were mostly more negative than the measured ones. This layer's mean shift is negative from the blank and positive from the stack with no layer, so the calculation doesn't show which way it moves a threshold.", "threshold_shift_of_all_cells_V": {"mean": -0.101, "standard_error": 0.06, "cells": 127, "mean_from_the_stack_with_no_layer": 0.162}, "r2SCAN": {"vacuum_step_hafnia_less_silica_eV": -1.963, "slab_gap_eV": 2.903, "highest_filled_state_shares": {"Si": 0.04, "O": 0.95, "Hf": 0.01, "Ti": 0.0, "Nb": 0.01}, "lowest_empty_state_shares": {"Si": 0.0, "O": 0.32, "Hf": 0.03, "Ti": 0.04, "Nb": 0.6}, "threshold_shift_V": -0.059, "largest_force_left_eV_per_angstrom": 0.073, "dopants": {"Nb": {"effective_coordination_number": 4.46, "oxygen_bond_angstrom": 1.906, "share_of_its_oxygens_on_Si": 0.05, "share_of_its_oxygens_on_Hf": 0.84}, "Ti": {"effective_coordination_number": 3.8, "oxygen_bond_angstrom": 1.841, "share_of_its_oxygens_on_Si": 0.53, "share_of_its_oxygens_on_Hf": 0.4}}, "Si_O_Si_bridges": 40, "oxygens_on_one_Si": 16, "O_O_bonds": 0}, "structure_from_the_learned_potentials": {"cell_angstrom": [10.5, 10.5, 29.0], "elements": "Si O Si O Si O Si Si O O O Si O Si O O O Si O O O O Si O Si O O O O Si O O O O O O Si Si Si Si Si O O O O O Si O O O O O O O O O Si O O O Si Si O O O Si O Si O O Si Si O O Hf Hf O O Hf O Hf O O O O Hf Hf O Hf O Hf O O Hf O O O O O Hf O Hf O O O O Hf O O O O Hf O O Hf O O Hf Hf O O Hf O Hf Hf O Hf O O O Hf O O O Hf O O O O O O Hf Hf O O O O Ti O O O Ti O O O Ti O O Nb Nb Ti O O Nb O O O O O Nb", "tags": "01010000111111011111110110011001001011101000011110000010000101001101001012122112212112211222111221112121111122121111221112221212122122122212122211111111111111111111111111", "positions_angstrom": [[3.743, 9.258, 7.11], [2.948, 3.549, 12.967], [0.996, 9.025, 6.268], [4.083, 1.49, 10.648], [5.669, 6.847, 7.276], [3.729, 0.395, 7.323], [1.188, 6.043, 5.949], [9.689, 3.949, 5.717], [8.864, 9.437, 12.383], [1.596, 10.008, 12.974], [4.43, 3.282, 15.489], [8.769, 1.146, 9.147], [1.236, 7.368, 9.903], [0.508, 2.919, 10.201], [6.398, 7.084, 8.701], [1.883, 5.503, 11.742], [6.165, 1.255, 16.67], [3.281, 4.676, 11.836], [0.237, 4.456, 9.71], [8.839, 10.216, 9.866], [4.487, 5.656, 12.324], [2.731, 7.877, 12.013], [3.985, 4.706, 6.07], [6.671, 10.364, 11.257], [10.284, 7.907, 15.885], [5.349, 4.508, 5.144], [6.988, 3.467, 6.978], [9.5, 2.241, 10.113], [0.549, 6.49, 15.595], [10.188, 5.199, 8.383], [9.614, 4.097, 7.344], [6.079, 8.18, 16.576], [8.946, 6.193, 8.667], [3.477, 3.138, 6.308], [0.818, 2.741, 11.776], [4.702, 2.614, 8.39], [1.454, 2.927, 13.257], [9.516, 8.201, 13.172], [3.572, 2.645, 9.661], [4.295, 1.884, 7.006], [4.969, 4.78, 15.304], [2.595, 9.152, 5.96], [4.532, 5.652, 7.32], [8.241, 4.316, 5.012], [0.747, 9.041, 7.879], [1.919, 2.452, 9.406], [1.416, 7.002, 11.469], [7.904, 7.914, 10.553], [0.078, 7.355, 12.279], [8.18, 1.117, 5.974], [0.695, 7.567, 5.601], [9.844, 1.242, 7.983], [0.072, 10.287, 5.78], [0.232, 5.026, 5.131], [1.922, 9.797, 10.374], [2.716, 5.594, 5.545], [6.854, 4.629, 5.826], [5.634, 1.477, 6.193], [7.288, 1.22, 8.384], [1.496, 1.683, 14.225], [9.772, 1.103, 6.332], [7.997, 9.46, 11.01], [5.046, 8.304, 6.773], [3.22, 8.6, 8.503], [7.105, 5.429, 10.644], [7.632, 6.591, 9.64], [6.85, 6.189, 6.336], [1.735, 8.729, 9.146], [0.929, 5.877, 7.56], [10.278, 2.436, 5.533], [2.611, 9.571, 11.847], [7.044, 1.832, 6.888], [4.197, 10.006, 18.349], [3.114, 3.044, 21.975], [1.685, 10.291, 14.954], [1.865, 6.536, 23.562], [5.968, 4.79, 23.986], [5.941, 3.002, 11.859], [2.858, 9.806, 19.936], [0.719, 4.786, 23.988], [1.866, 3.038, 23.562], [9.518, 2.96, 18.103], [8.363, 3.037, 21.976], [9.59, 1.459, 20.318], [8.617, 0.646, 17.679], [9.777, 8.286, 22.458], [7.115, 3.038, 23.562], [8.392, 7.19, 13.731], [2.895, 3.02, 19.796], [0.721, 8.286, 23.982], [4.528, 8.29, 22.457], [5.642, 10.04, 22.172], [1.736, 6.01, 18.011], [5.656, 4.739, 18.64], [0.778, 0.831, 16.627], [0.72, 1.288, 23.985], [8.362, 6.541, 21.975], [7.06, 1.394, 19.984], [2.951, 8.269, 14.748], [0.348, 4.73, 18.676], [3.162, 4.792, 23.934], [8.28, 6.428, 19.821], [0.391, 6.534, 22.172], [1.507, 3.068, 18.299], [6.682, 9.668, 18.948], [4.317, 8.239, 20.312], [5.482, 1.078, 18.808], [1.723, 8.23, 19.952], [0.393, 3.038, 22.172], [3.112, 10.037, 21.974], [8.444, 5.192, 15.633], [9.778, 4.786, 22.459], [1.744, 4.784, 20.187], [9.576, 4.681, 20.362], [7.244, 6.89, 15.341], [1.888, 1.096, 19.605], [8.412, 1.292, 23.933], [1.864, 10.036, 23.559], [8.551, 10.157, 19.774], [9.36, 6.027, 18.283], [4.253, 1.239, 20.379], [9.778, 1.289, 22.458], [5.97, 1.288, 23.987], [7.114, 6.539, 23.561], [8.248, 3.038, 19.896], [3.162, 8.288, 23.932], [2.367, 7.017, 16.318], [3.162, 1.29, 23.927], [7.043, 3.247, 18.067], [8.409, 4.789, 23.93], [4.528, 4.79, 22.458], [6.433, 6.793, 18.926], [8.413, 8.289, 23.934], [8.362, 10.04, 21.976], [2.808, 6.594, 19.787], [5.642, 3.039, 22.173], [3.113, 6.539, 21.975], [5.971, 8.291, 23.985], [7.036, 4.68, 20.1], [0.389, 10.037, 22.172], [4.504, 2.945, 18.5], [4.53, 1.288, 22.456], [7.116, 10.039, 23.563], [5.641, 6.54, 22.171], [3.692, 5.839, 15.041], [10.291, 8.845, 14.491], [8.999, 8.259, 20.299], [4.064, 7.235, 13.645], [3.798, 7.25, 17.949], [5.696, 5.348, 16.665], [0.474, 4.035, 14.015], [4.797, 1.491, 15.296], [3.675, 4.1, 10.382], [8.659, 2.403, 15.152], [4.262, 4.94, 20.108], [6.417, 4.605, 12.178], [10.399, 10.056, 18.929], [8.249, 4.227, 12.795], [9.129, 4.109, 14.347], [5.442, 8.33, 18.244], [5.313, 0.91, 11.877], [1.091, 8.679, 16.581], [6.148, 4.982, 14.204], [7.936, 2.083, 16.849], [3.479, 0.371, 15.589], [5.666, 7.627, 14.054], [4.13, 9.977, 12.161], [8.746, 7.864, 16.334], [5.505, 1.188, 13.727], [0.34, 1.261, 18.308]]}, "structure_after_r2SCAN": {"cell_angstrom": [10.5, 10.5, 29.0], "elements": "Si O Si O Si O Si Si O O O Si O Si O O O Si O O O O Si O Si O O O O Si O O O O O O Si Si Si Si Si O O O O O Si O O O O O O O O O Si O O O Si Si O O O Si O Si O O Si Si O O Hf Hf O O Hf O Hf O O O O Hf Hf O Hf O Hf O O Hf O O O O O Hf O Hf O O O O Hf O O O O Hf O O Hf O O Hf Hf O O Hf O Hf Hf O Hf O O O Hf O O O Hf O O O O O O Hf Hf O O O O Ti O O O Ti O O O Ti O O Nb Nb Ti O O Nb O O O O O Nb", "tags": "01010000111111011111110110011001001011101000011110000010000101001101001012122112212112211222111221112121111122121111221112221212122122122212122211111111111111111111111111", "positions_angstrom": [[3.743, 9.258, 7.11], [3.056, 3.542, 12.901], [0.996, 9.025, 6.268], [4.104, 1.533, 10.675], [5.669, 6.847, 7.276], [3.729, 0.395, 7.323], [1.188, 6.043, 5.949], [9.689, 3.949, 5.717], [9.018, 9.482, 12.306], [1.747, 10.012, 12.938], [4.607, 3.246, 15.383], [8.775, 1.13, 9.142], [1.264, 7.367, 9.886], [0.522, 2.907, 10.205], [6.398, 7.084, 8.701], [1.978, 5.513, 11.718], [6.342, 1.151, 16.586], [3.376, 4.687, 11.79], [0.223, 4.441, 9.711], [8.884, 10.16, 9.772], [4.598, 5.642, 12.286], [2.841, 7.881, 11.935], [3.985, 4.706, 6.07], [6.788, 10.401, 11.226], [10.456, 7.9, 15.829], [5.349, 4.508, 5.144], [6.988, 3.467, 6.978], [9.522, 2.194, 10.138], [0.713, 6.494, 15.49], [10.188, 5.199, 8.383], [9.614, 4.097, 7.344], [6.243, 8.089, 16.514], [8.946, 6.193, 8.667], [3.477, 3.138, 6.308], [0.865, 2.73, 11.777], [4.702, 2.614, 8.39], [1.577, 2.916, 13.225], [9.654, 8.262, 13.131], [3.59, 2.658, 9.656], [4.295, 1.884, 7.006], [5.127, 4.756, 15.243], [2.595, 9.152, 5.96], [4.532, 5.652, 7.32], [8.241, 4.316, 5.012], [0.747, 9.041, 7.879], [1.939, 2.464, 9.408], [1.514, 7.008, 11.439], [7.923, 7.9, 10.572], [0.212, 7.382, 12.283], [8.18, 1.117, 5.974], [0.695, 7.567, 5.601], [9.844, 1.242, 7.983], [0.072, 10.287, 5.78], [0.232, 5.026, 5.131], [1.951, 9.809, 10.35], [2.716, 5.594, 5.545], [6.854, 4.629, 5.826], [5.634, 1.477, 6.193], [7.288, 1.22, 8.384], [1.674, 1.677, 14.199], [9.772, 1.103, 6.332], [8.086, 9.454, 10.974], [5.046, 8.304, 6.773], [3.22, 8.6, 8.503], [7.138, 5.41, 10.598], [7.644, 6.602, 9.624], [6.85, 6.189, 6.336], [1.739, 8.734, 9.136], [0.929, 5.877, 7.56], [10.278, 2.436, 5.533], [2.72, 9.572, 11.78], [7.044, 1.832, 6.888], [4.384, 9.874, 18.268], [3.306, 2.89, 21.876], [1.845, 10.28, 14.906], [2.057, 6.382, 23.463], [6.16, 4.637, 23.887], [6.025, 2.993, 11.838], [3.032, 9.671, 19.844], [0.911, 4.633, 23.889], [2.058, 2.885, 23.463], [9.69, 2.821, 18.008], [8.555, 2.884, 21.877], [9.781, 1.312, 20.21], [8.786, 0.487, 17.604], [9.969, 8.132, 22.359], [7.307, 2.885, 23.463], [8.508, 7.263, 13.657], [3.086, 2.884, 19.698], [0.913, 8.133, 23.883], [4.72, 8.137, 22.358], [5.834, 9.886, 22.073], [1.908, 5.882, 17.902], [5.849, 4.58, 18.562], [0.883, 0.766, 16.544], [0.912, 1.135, 23.886], [8.554, 6.388, 21.876], [7.246, 1.251, 19.907], [3.111, 8.247, 14.686], [0.536, 4.591, 18.57], [3.354, 4.638, 23.835], [8.463, 6.274, 19.722], [0.583, 6.381, 22.073], [1.696, 2.928, 18.208], [6.861, 9.526, 18.876], [4.507, 8.102, 20.218], [5.679, 0.93, 18.719], [1.914, 8.083, 19.893], [0.585, 2.885, 22.072], [3.304, 9.884, 21.875], [8.6, 5.168, 15.513], [9.97, 4.633, 22.36], [1.92, 4.651, 20.091], [9.769, 4.531, 20.261], [7.42, 6.88, 15.253], [2.072, 0.968, 19.535], [8.604, 1.138, 23.834], [2.056, 9.883, 23.46], [8.741, 9.997, 19.664], [9.525, 5.864, 18.177], [4.442, 1.093, 20.283], [9.97, 1.135, 22.359], [6.162, 1.135, 23.888], [7.306, 6.386, 23.462], [8.432, 2.898, 19.806], [3.354, 8.135, 23.833], [2.521, 6.969, 16.243], [3.354, 1.137, 23.828], [7.225, 3.104, 17.982], [8.601, 4.636, 23.831], [4.72, 4.636, 22.36], [6.618, 6.648, 18.857], [8.605, 8.136, 23.835], [8.554, 9.886, 21.877], [2.983, 6.45, 19.69], [5.834, 2.885, 22.074], [3.305, 6.385, 21.876], [6.163, 8.138, 23.886], [7.216, 4.529, 20.028], [0.581, 9.884, 22.073], [4.683, 2.796, 18.407], [4.722, 1.135, 22.357], [7.308, 9.885, 23.464], [5.833, 6.387, 22.072], [3.865, 5.824, 14.986], [10.422, 8.885, 14.462], [9.184, 8.107, 20.191], [4.211, 7.245, 13.569], [3.948, 7.161, 17.862], [5.85, 5.258, 16.622], [0.61, 4.016, 14.006], [4.956, 1.444, 15.25], [3.732, 4.13, 10.327], [8.775, 2.331, 15.051], [4.44, 4.789, 20.012], [6.523, 4.592, 12.142], [10.614, 9.908, 18.843], [8.377, 4.214, 12.707], [9.252, 4.041, 14.256], [5.609, 8.187, 18.19], [5.399, 0.913, 11.83], [1.273, 8.643, 16.534], [6.302, 5.006, 14.148], [8.135, 1.942, 16.764], [3.633, 0.339, 15.586], [5.809, 7.639, 13.968], [4.256, 9.939, 12.058], [8.92, 7.822, 16.283], [5.631, 1.108, 13.673], [0.51, 1.137, 18.255]]}, "run_times": ["melt and quench of 2 cells with the learned potential PET-MAD, 64 runs (170 atoms): 3,146 to 6,176 s each on 4 vCPUs (AMD EPYC, Intel Xeon).", "r²SCAN relaxation, 128 runs (170 atoms): 121 to 944 s each on 16 vCPUs (AMD EPYC, Intel Xeon).", "HSE06 single point, 4 runs (170 atoms): 525 to 1,645 s each on 16 vCPUs (AMD EPYC, Intel Xeon)."]}